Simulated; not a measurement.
{"formula": "CaCoRuO6", "space_group": "P312", "property": "band gap and magnetic moments under pressure", "method": {"name": "r²SCAN+U (U = 2.3 eV on Co), from cells of slightly less and more volume with the shape and atoms relaxed, at 0 K", "program": "dft", "known_error": "In our tests of r²SCAN on nine mostly stiff crystals without moments, the gap's dE/d ln V was on average 1.0 eV from the measured one and its dE/dP 7 meV per GPa, though a soft crystal's error per GPa can be many times that, and those tests say nothing of a magnet's slopes."}, "notes": ["The remaining notes are on the crystal's structure and ground state.", "r²SCAN+U can choose the wrong magnetic order, or give one to a crystal that really has none."], "caution": "Some of these results are doubtful; see the notes after them.", "structure": {"cell": {"a": 4.986, "c": 4.964}, "sites": [["Ca", "1a", 0, 0, 0], ["Co", "1d", "1/3", "2/3", 0.5], ["Ru", "1f", "2/3", "1/3", 0.5], ["O", "6l", 0.003, 0.3816, 0.7089]], "relaxed_in": "r²SCAN+U (U = 2.3 eV on Co)", "starting_structure": "a calculated one from the Alexandria database"}, "values": {"gap_slope_with_pressure_meV_per_GPa": -7.2, "gap_slope_with_log_volume_eV": 0.73, "least_direct_gap_slope_with_log_volume_eV": 0.6, "log_moment_slope_with_log_volume": 0.66, "hydrostatic_bulk_modulus_GPa": 101}, "ground_state": {"method": "r²SCAN+U", "program": "dft", "energy_above_hull_meV_per_atom": 72, "band_gap_eV": 0.25, "magnetic_order": "antiferromagnetic"}, "notes_on_the_results": {"notes": ["With 1% less and more volume (steps of 0.01 in ln V), and the shape and atoms relaxed, in the same magnetic order, the pressure changes by +1.03 and −0.99 GPa, which is a bulk modulus of 101 GPa. Each 1% of volume changes a by 0.14% and c by 0.71%.", "The r²SCAN+U gap changes by −7 meV when squeezed and by +7 meV when stretched, so dE/d ln V is 0.73 eV and dE/dP is −7.2 meV per GPa.", "The least direct gap changes by −7 meV when squeezed and by +5 meV when stretched, so its dE/d ln V is 0.60 eV and its dE/dP is −5.9 meV per GPa.", "The integral of the spin density's size, which is 0.14 μB per atom, changes by −0.66% when squeezed and by +0.66% when stretched, so d ln m/d ln V is 0.66.", "A slope of under 1 eV in the volume is within the method's error, so even its sign is unsure.", "The remaining notes are on the crystal's structure and ground state.", "The crystal has moments on Ru, which has no U, and in our tests on such compounds so narrow a gap in r²SCAN+U was typically a seventh of HSE06's.", "The ground state leaves out spin–orbit coupling, which is strong on Ru, and can change or remove the moments, and with them the order and any gap."]}, "run_times": {"this_property": ["r²SCAN+U relaxation in a fixed cell, 7 runs (18 atoms, 196 k-points, spin-polarised): from 28 s (1 step) to 59 s (6 steps) on 16 vCPUs (AMD EPYC), summing to 5.2 min.", "r²SCAN+U single point with band energies, 3 runs (18 atoms, 196 k-points, bands at 186 k-points, spin-polarised): 56 to 67 s each on 16 vCPUs (AMD EPYC), summing to 3.1 min.", "Together these used 2.2 vCPU-hours."]}}